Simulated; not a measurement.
{"formula": "FrCuF3", "space_group": "I4/mcm", "property": "electric field gradients and quadrupole couplings", "method": {"name": "r²SCAN", "program": "dft", "known_error": "In our tests on 74 crystals, none a known magnet or with a U, 83 quadrupole couplings lay typically 10% from the measured ones, but small ones can be far off, and in four salts with nearly degenerate d orbitals Fe's Mössbauer splittings were mostly 1.6 to 3 times too large."}, "notes": ["The gradients are for atoms at rest. Vzz is the tensor's principal value of largest size. A coupling is the size of eQVzz/h, for the isotope's tabulated quadrupole moment Q (Stone, IAEA, INDC(NDS)-0833, 2021). A site's number counts its element's sites in the structure's order.", "We haven't compared a gradient at Fr with measurement, so the known error doesn't cover it.", "The gradients are those of the magnetic state, whose order, uneven filling of the orbitals or slight distortion can give a site a gradient or an asymmetry that the structure's symmetry forbids. Where it makes a site's atoms differ, the largest is given. An NQR line leaves out the hyperfine field of that order, which would split it.", "The values leave out spin–orbit coupling.", "The remaining notes are on the crystal's structure and ground state.", "Nearly all the compounds of Fr from which the hull is built are copies of like elements' compounds, so a missing competing phase is likelier than usual.", "r²SCAN can choose the wrong magnetic order, or give one to a crystal that really has none."], "caution": "The crystal's structure or ground state is in some doubt; see the notes after the results.", "values": {"sites": {"Fr": {"Vzz_1e21_V_per_m2": 7.25, "asymmetry": 0.0}, "Cu": {"Vzz_1e21_V_per_m2": -12.3, "asymmetry": 0.17, "Vzz_axis": "at right angles to c", "isotope": "63Cu", "quadrupole_coupling_size_MHz": 65.5, "highest_NQR_line_MHz": 32.9}, "F1": {"Vzz_1e21_V_per_m2": 16.1, "asymmetry": 0.0}, "F2": {"Vzz_1e21_V_per_m2": 11.9, "asymmetry": 0.19}}}, "structure": {"cell": {"a": 6.67, "c": 7.887}, "sites": [["Fr", "4a", 0, 0, 0.25], ["Cu", "4d", 0, 0.5, 0], ["F", "4b", 0, 0.5, 0.25], ["F", "8h", 0.1952, 0.6952, 0]], "relaxed_in": "r²SCAN", "starting_structure": "a guess, made by putting other elements into another crystal's structure, with its cell estimated from like compounds, by learned potentials and a fit to DFT's volumes"}, "ground_state": {"method": "r²SCAN", "program": "dft", "energy_above_hull_meV_per_atom": 9, "magnetic_order": "antiferromagnetic"}, "notes_on_the_results": {"notes": ["By Löwdin's projections, Cu's d orbitals hold 9.20 electrons, and dxy + dx²−y² − (dxz + dyz)/2 − dz² is −0.66, with z along the axis of Vzz. These counts move charge from anions to cations, so they compare only between sites with like neighbours, and to about 0.03 electron. A positive imbalance makes Vzz more positive, but uneven p orbitals, which aren't counted, often outweigh it.", "The remaining notes are on the crystal's structure and ground state.", "Without a U, the gap in r²SCAN of a compound with moments on an open d shell can be several times too narrow."]}, "run_times": {"this_property": ["r²SCAN single point with electric field gradients (20 atoms, 108 k-points, spin-polarised): 22 s on 16 vCPUs (Intel Xeon).", "r²SCAN single point (20 atoms, 108 k-points, spin-polarised): 24 s on 16 vCPUs (Intel Xeon).", "Together these used 12 vCPU-minutes."]}}